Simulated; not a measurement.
{"formula": "Mn2FeZn", "space_group": "P4mm", "property": "magnetic moments under pressure", "method": {"name": "r²SCAN, from cells of slightly less and more volume with the shape and atoms relaxed, at 0 K", "program": "dft", "known_error": "In our tests of r²SCAN on three strongly magnetic metals, the net moment's fall with pressure was within 12% of the measured one in two of them, but three times too small in YFe₂, and in 29 crystals whose d ln m/d ln V was 1 or more, another meta-GGA found no magnetic order in half, and typically differed by a factor of two in the rest."}, "notes": ["r²SCAN can give V, Cr or Mn moments that are too large, or that the real metal lacks, and may then make it far too soft. In one test, on ten metals in which a third or more of the atoms were of those elements and had at least 1 μB, three bulk moduli were 24 to 43% below the measured ones, and the rest within 18%.", "The remaining notes are on the crystal's structure and ground state.", "r²SCAN puts the magnetic metals Cr, Fe and Co too low in energy beside many of their compounds, so one that has been made can seem unstable, most of all where that element is among its competing phases.", "r²SCAN can give a metal moments that are too large, or that the real one lacks, and can choose the wrong order.", "r²SCAN's large moments on Mn made several metals' volumes over 5% too large in our tests."], "structure": {"cell": {"a": 2.673, "c": 7.603}, "sites": [["Mn", "1a", 0, 0, 0], ["Mn", "1b", 0.5, 0.5, 0.2606], ["Fe", "1a", 0, 0, 0.5055], ["Zn", "1b", 0.5, 0.5, 0.7472]], "relaxed_in": "r²SCAN", "starting_structure": "a calculated one from the Alexandria database"}, "values": {"log_moment_slope_with_log_volume": 0.76, "hydrostatic_bulk_modulus_GPa": 86.4}, "ground_state": {"method": "r²SCAN", "program": "dft", "energy_above_hull_meV_per_atom": 79, "magnetic_order": "antiferromagnetic"}, "notes_on_the_results": {"notes": ["With 2% less and more volume (steps of 0.02 in ln V), and the shape and atoms relaxed, in the same magnetic order, the pressure changes by +1.69 and −1.77 GPa, which is a bulk modulus of 86.4 GPa. Each 1% of volume changes a by 0.36% and c by 0.27%.", "The integral of the spin density's size, which is 2.73 μB per atom, changes by −1.67% when squeezed and by +1.35% when stretched, so d ln m/d ln V is 0.76."]}, "run_times": {"this_property": ["r²SCAN relaxation in a fixed cell, 7 runs (8 atoms, 784 k-points, spin-polarised): from 23 s to 49 s (both of those: 3 steps) on 16 vCPUs (Intel Xeon), summing to 3.9 min."]}}